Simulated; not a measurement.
{"formula": "Cs2SiTeSe2", "space_group": "C2/m", "property": "relaxed structure and formation energy", "method": {"name": "r²SCAN+rVV10", "program": "dft"}, "notes": ["A learned potential took the relaxation's first steps, and DFT finished it. No distortion of lower symmetry was looked for, except any that an order of spins or orbitals brings, so the crystal may be unstable against one.", "The values with spin–orbit coupling rest on a further run, with no atom moved. All the others leave it out.", "The hull is built from a list of measured and predicted phases of these elements, in the same method. Most of those were relaxed by a learned potential and then loosely by DFT, which in a few left the potential's cell as it was.", "A label such as Cs1 counts that element's sites, in the structure's order.", "Our list of phases has no other structure of this formula, so none was compared.", "The gap in r²SCAN+rVV10 is typically 20 to 30% too narrow, by our tests."], "values": {"formation_energy_eV_per_atom": -1.074, "energy_above_hull_meV_per_atom": 0, "cohesive_energy_eV_per_atom": 3.45, "band_gap_eV": 2.13, "gap_is_direct": false, "least_direct_gap_eV": 2.32, "density_g_per_cm3": 4.16, "volume_Å3_per_atom": 38.55, "magnetic_order": "none", "formation_energy_with_spin_orbit_eV_per_atom": -1.072, "band_gap_with_spin_orbit_eV": 2.07, "least_direct_gap_with_spin_orbit_eV": 2.16, "dimensions_of_bonding": 3, "is_polar": false, "nearest_neighbours_Å": {"Si–Se": 2.22, "Si–Te": 2.46, "Cs–Se": 3.54}, "neighbours": {"Cs1": "4 Se (1 at 3.54, 1 at 3.62 and 2 at 3.83 Å) and 3 Te (2 at 3.78 and 1 at 3.83 Å)", "Cs2": "5 Se (1 at 3.61, 2 at 3.81 and 2 at 3.90 Å) and 2 Te at 3.79 and 3.86 Å [2 more Se at 4.68 Å]", "Si": "3 Se (1 at 2.22 and 2 at 2.36 Å) and 1 Te at 2.46 Å [SiSe₃Te tetrahedron, angles 94 to 116°]", "Te": "1 Si at 2.46 Å and 5 Cs at 3.78 to 3.86 Å", "Se1": "2 Si at 2.36 Å (86° apart) and 4 Cs (2 at 3.83 and 2 at 3.90 Å)", "Se2": "1 Si at 2.22 Å and 5 Cs at 3.54 to 3.81 Å"}, "shortest_distances_of_other_pairs_Å": {"Si–Si": 3.21}, "lowest_mixture_of_other_formulas": [{"formula": "Cs2SiSe3", "space_group": "C2/m", "share_of_atoms": 0.5, "formation_energy_eV_per_atom": -1.188, "structure_is_by_analogy": true}, {"formula": "Cs2SiTe2Se", "space_group": "C2/m", "share_of_atoms": 0.5, "formation_energy_eV_per_atom": -0.959, "structure_is_from": "OQMD"}], "energy_above_that_mixture_meV_per_atom": 0}, "structure": {"cell": {"a": 14.291, "b": 7.519, "c": 10.442, "beta": 124.45}, "sites": [["Cs", "4i", 0.0743, 0, 0.3574], ["Cs", "4i", 0.2792, 0, 0.1626], ["Si", "4i", 0.3882, 0, 0.8255], ["Te", "4i", 0.3992, 0, 0.5991], ["Se", "4g", 0, 0.2696, 0], ["Se", "4i", 0.2152, 0, 0.7749]], "relaxed_in": "r²SCAN+rVV10", "before_relaxation": {"source": "a calculated one from the Open Quantum Materials Database", "space_group": "C2/m", "cell": {"a": 14.885, "b": 7.669, "c": 10.811, "beta": 125.86}, "sites": [["Cs", "4i", 0.0741, 0, 0.3633], ["Cs", "4i", 0.2905, 0, 0.1708], ["Si", "4i", 0.387, 0, 0.8297], ["Te", "4i", 0.3914, 0, 0.6034], ["Se", "4g", 0, 0.2719, 0], ["Se", "4i", 0.2184, 0, 0.7817]]}}, "notes_on_the_results": {"notes": ["Through its 1 Te and 3 Se, Si shares an edge with 1 Si. That count leaves out Cs.", "The formation energy is relative to bcc Cs, diamond Si, trigonal Te and trigonal Se.", "The relaxed crystal is itself among the listed phases, one from OQMD.", "No moments survive from a start with parallel spins.", "The band gap is indirect, from the zone-boundary point k = (1, 0, 0) to the zone-boundary point k = (1, 0, −0.5). The least direct gap lies at a point near k = (0.88, 0, −0.34). Here k is in the reciprocal axes of the conventional cell."], "on_the_method": {"known_error": "On compounds with a large volume per atom in our tests, it missed measured formation enthalpies by 0.06 eV per atom and volumes by 1.7% on average. Its competing phases and elements may have used any of our builds. Put on one zero, their energies agreed within 0.13 meV per atom in nine of ten, but about one magnetic run in fifty ended in another state."}}, "run_times": {"relaxation_and_ground_state": ["The learned potential PET-MAD, first guess at the structure, which DFT may not use (12 atoms): 16 s on 4 vCPUs (AMD EPYC).", "r²SCAN+rVV10 single point, 2 runs (12 atoms): 6 s (16 k-points) and 14 s (24 k-points, spin-polarised) on 4 vCPUs (AMD EPYC).", "r²SCAN+rVV10 relaxation, 2 runs (12 atoms): 6 s (96 k-points, 2 steps) and 8 s (24 k-points, 7 steps) on 16 vCPUs (AMD EPYC).", "r²SCAN+rVV10 single point with band energies, 4 runs (12 atoms, 3×3×3 k-mesh): from 8 s to 10 s (both of those: bands at 22 k-points) on 16 vCPUs, summing to 37 s.", "r²SCAN+rVV10+SOC single point with band energies (12 atoms, 16 k-points, bands at 12 k-points): 16 s on 16 vCPUs (Intel Xeon).", "Together these used 20 vCPU-minutes."]}}